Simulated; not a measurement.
{"material": "amorphous Zr₅₀Hf₃₀La₂₀ oxynitride with 15% N", "nominal_atomic_percent": {"Hf": 10.84, "La": 7.23, "N": 9.58, "O": 54.29, "Zr": 18.07}, "how_its_cells_were_made": "The learned potential PET-MAD-S 1.6 cooled 6 melts of about 100 atoms (starting temperature 4200 to 4500 K) at 93 to 98 K/ps, with its pressure corrected to DFT's, to 45% of their starting temperature, and then to 300 K in a few ps. VASP, in r²SCAN+rVV10 without spin, then relaxed each glass's atoms and volume at 0 K. Springs kept the hot anions from pairing. So fast a quench leaves more disorder than a real glass has, and the composition may really crystallise or unmix.", "cells": 6, "density": {"method": "The volume that VASP's r²SCAN+rVV10 gave after the learned potential's quench.", "known_error": "It was 4% from the measured density (root mean square) in 45 oxide glasses and dense films.", "g_per_cm3": 6.87}, "thermal_conductivity": {"method": "Calculated by the harmonic theory of Allen and Feldman, in r²SCAN+rVV10 without spin, by our plane-wave PAW DFT code. That relaxed each cell's atoms again at its volume, to 0.003 eV/Å, and found its force constants by perturbation theory, at 500 eV and Γ. They were interpolated to 4×4×4 wavevectors, with the long-ranged forces of the Born charges. A mode's diffusivity sums its couplings to the others by the heat flux, and we gave that sum's delta function a Gaussian's standard deviation of 1 to 1.1 meV, which is four spacings of the lower half of the modes. The modes have Bose–Einstein statistics, and the structure is frozen at every temperature. Anharmonicity, the long free paths of sound waves, any electrons' heat and a film's interfaces are left out.", "known_error": "It usually reads low, and it failed its check on films. For about 55 bulk oxide glasses at room temperature, it gave a median 0.8 of the measured value, and 0.65 to 1.1 for eight in ten. About a quarter of those were measured as diffusivities, which we multiplied by our own heat capacities. For 19 oxide and nitride films the median was 0.8 too, but that range was 0.5 to 1.6, and it predicted the changes between one laboratory's films no better than assuming none. In–Zn and In–Ga–Zn oxides read 0.45 to 0.75, and no oxide of Hf or Zr could be checked. Other temperatures are nearly unchecked, and the cold values can be much lower still, as Si₃N₄'s was at 100 K.", "numerical_tests": "In tests on three to fourteen oxide cells each, other k-points, a higher cutoff or HSE06 moved the value at 300 K by under 2%. Twice the atoms moved Al₂O₃'s by 2%, and SiO₂'s by −1 ± 8%. VASP's force constants, with our own sum, agreed within 3% in two cells.", "at_300_k_w_per_m_k": 0.829, "its_standard_error_over_the_cells": 0.02, "by_cell_at_300_k_w_per_m_k": {"1": 0.806, "2": 0.859, "3": 0.809, "4": 0.781, "5": 0.816, "6": 0.9}, "thermal_diffusivity_at_300_k_mm2_per_s": 0.348, "by_temperature_w_per_m_k": {"100 K": 0.415, "150 K": 0.575, "200 K": 0.691, "250 K": 0.772, "300 K": 0.829, "400 K": 0.898, "500 K": 0.935, "600 K": 0.958}}, "minimum_thermal_conductivity": {"method": "Cahill and Pohl's formula, for comparison, with the speeds of sound from Voigt's averages of VASP's r²SCAN+rVV10 elastic constants. For those a learned potential proposed how the ions follow a strain.", "known_error": "For about 75 oxides and nitrides, the value at 300 K was a median 1.0 times the measured one, and 0.7 to 1.6 for eight in ten. Such cells' Young's moduli average about a fifth under the measured ones, so the speeds are probably a tenth low.", "longitudinal_and_transverse_speeds_km_per_s": [5.21, 2.69], "at_300_k_w_per_m_k": 0.93, "at_high_temperature_w_per_m_k": 1.0}, "thermodynamics": {"method": "Our harmonic sums over the same r²SCAN+rVV10 modes of our DFT code, at constant volume.", "known_error": "They weren't checked against measurements. They leave out anharmonicity, expansion, the glass transition and the configurational entropy.", "heat_capacity_j_per_g_k": {"100 K": 0.147, "150 K": 0.22, "200 K": 0.276, "250 K": 0.317, "300 K": 0.346, "400 K": 0.383, "500 K": 0.403, "600 K": 0.415}, "vibrational_entropy_at_300_k_j_per_k_and_mole_of_atoms": 20.8, "zero_point_energy_mev_per_atom": 64.3}, "vibrations": {"method": "Our sums over the same harmonic r²SCAN+rVV10 modes and Allen–Feldman diffusivities of our DFT code, with the cells pooled. A participation ratio is 1 where all atoms share a mode's energy equally.", "known_error": "They weren't checked against measurements. In four cells of various glasses, VASP's wavenumbers agreed within about 5 cm⁻¹ (root mean square). So small a cell describes the lowest band poorly, and overstates a localised mode's participation ratio.", "columns": ["per cent of the modes", "their mean diffusivity in mm²/s", "per cent of the conductivity at 300 K", "their mean participation ratio at Γ", "per cent of the infrared intensity at Γ, by the Born charges of every cell"], "by_wavenumber_per_cm": {"0 to 50": [1.6, 0.91, 5.4, 0.2, 0.1], "50 to 100": [8.1, 0.494, 14.6, 0.22, 0.9], "100 to 150": [10.5, 0.405, 15.3, 0.27, 2.0], "150 to 200": [9.3, 0.361, 11.7, 0.34, 4.2], "200 to 250": [8.7, 0.307, 9.0, 0.38, 7.7], "250 to 300": [8.3, 0.284, 7.6, 0.38, 10.8], "300 to 350": [7.5, 0.303, 6.9, 0.37, 17.7], "350 to 400": [7.5, 0.321, 6.9, 0.35, 15.2], "400 to 450": [7.2, 0.32, 6.1, 0.34, 13.2], "450 to 500": [7.4, 0.304, 5.5, 0.32, 10.7], "500 to 550": [6.5, 0.284, 4.2, 0.31, 6.3], "550 to 600": [5.1, 0.265, 2.8, 0.28, 4.6], "600 to 650": [3.0, 0.227, 1.3, 0.27, 2.5], "650 to 700": [3.4, 0.243, 1.4, 0.25, 1.5], "700 to 750": [3.5, 0.213, 1.1, 0.18, 1.3], "750 to 800": [1.9, 0.098, 0.2, 0.09, 0.8], "800 to 850": [0.4, 0.117, 0.0, 0.05, 0.4], "850 to 900": [0.1, 0.099, 0.0, 0.03, 0.1]}}, "dielectric_response": {"method": "Perturbation theory in r²SCAN+rVV10 by our DFT code, on a shifted 2×2×2 mesh, with the ions' part from the harmonic modes at Γ. One soft mode can dominate that part in a cell, so these are medians over every cell.", "known_error": "These weren't themselves checked against measurements. In 356 oxide cells both constants were a median 2% above those of a method in VASP, whose static constant erred by about 25% against measured oxides. That one was 1.6 to 1.8 times too high for five of nine films with much La or Zr, and only 0.4 to 0.6 of the four highest measured constants, those of Nb₂O₅, SrTa₂O₆, LaLuO₃ and a bismuth borate.", "electronic_dielectric_constant": 4.97, "static_dielectric_constant": 23.8, "mean_born_charges_e": {"Hf": 4.91, "La": 4.34, "N": -3.23, "O": -2.65, "Zr": 5.02}}, "run_times": ["r²SCAN+rVV10 relaxation, perturbation theory with a field and Allen–Feldman sums in our DFT code, 6 runs (97 to 102 atoms): 666 to 922 s each on 16 vCPUs (AMD EPYC)."]}